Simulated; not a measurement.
{"formula": "Co3FeSe4", "space_group": "Cm", "property": "relaxed structure and formation energy", "method": {"name": "r²SCAN", "program": "dft", "known_error": "On magnetic metals in our tests, it missed measured formation enthalpies by 0.08 eV per atom and volumes by 2% on average. Its competing phases and elements may have used one too. Put on one zero, their energies agreed within 0.13 meV per atom in nine of ten, but about one magnetic run in fifty ended in another state."}, "notes": ["A learned potential took the relaxation's first steps, and DFT finished it. No distortion of lower symmetry was looked for, except any that an order of spins or orbitals brings, so the crystal may be unstable against one.", "The hull is built from a list of measured and predicted phases of these elements, in the same method. Most of those were relaxed by a learned potential and then loosely by DFT, which in a few left the potential's cell as it was.", "In our tests the cohesive energies of 22 transition metals missed by 0.4 eV per atom on average, and a compound carries its elements' errors in proportion.", "A label such as Co1 counts that element's sites, in the structure's order.", "Our list of phases has no other structure of this formula, so none was compared.", "r²SCAN can give a metal moments that are too large, or that the real one lacks, and can choose the wrong order."], "caution": "Some of these results are doubtful; see the notes after them.", "structure": {"cell": {"a": 7.896, "b": 7.897, "c": 5.4, "beta": 91.39}, "sites": [["Co", "2a", 0, 0, 0], ["Co", "4b", 0.2312, 0.2527, 0.4992], ["Fe", "2a", 0.9783, 0, 0.5001], ["Se", "2a", 0.2404, 0, 0.747], ["Se", "2a", 0.7342, 0, 0.7578], ["Se", "4b", 0.4784, 0.2474, 0.2461]], "relaxed_in": "r²SCAN", "before_relaxation": {"source": "a calculated one from the Alexandria database", "space_group": "P-43m", "cell": {"a": 5.29}, "sites": [["Co", "3c", 0, 0.5, 0.5], ["Fe", "1b", 0.5, 0.5, 0.5], ["Se", "4e", 0.2483, 0.2483, 0.2483]]}}, "values": {"formation_energy_eV_per_atom": -0.298, "energy_above_hull_meV_per_atom": 39, "cohesive_energy_eV_per_atom": 3.92, "band_gap_eV": 0.0, "states_at_fermi_level_per_eV_per_atom": 0.09, "unenhanced_sommerfeld_coefficient_mJ_per_K2_per_mol_of_atoms": 0.22, "density_g_per_cm3": 5.41, "volume_Å3_per_atom": 21.04, "magnetic_order": "ferrimagnetic", "kind_of_order_is_decided_in_this_method": false, "net_moment_μB_per_formula_unit": 1.0, "dimensions_of_bonding": 3, "is_polar": true, "nearest_neighbours_Å": {"Co–Se": 2.37, "Fe–Se": 2.4}, "neighbours": {"Co1": "4 Se (1 at 2.37, 2 at 2.41 and 1 at 2.45 Å) and 2 Fe at 2.70 and 2.71 Å [CoSe₄ tetrahedron, angles 103 to 113°]", "Co2": "4 Se (1 at 2.39, 2 at 2.40 and 1 at 2.41 Å) and 2 Fe at 2.76 and 2.82 Å [CoSe₄ tetrahedron]", "Fe": "4 Se (1 at 2.40, 2 at 2.42 and 1 at 2.43 Å) and 6 Co at 2.70 to 2.82 Å [FeSe₄ tetrahedron]", "Se1": "3 Co (1 at 2.37 and 2 at 2.40 Å) and 1 Fe at 2.43 Å", "Se2": "3 Co (2 at 2.40 and 1 at 2.45 Å) and 1 Fe at 2.40 Å", "Se3": "3 Co (1 at 2.39 and 2 at 2.41 Å) and 1 Fe at 2.42 Å"}, "shortest_distances_of_other_pairs_Å": {"Co–Co": 3.79}, "lowest_mixture_of_other_formulas": [{"formula": "Co3Se4", "space_group": "Fd-3m", "share_of_atoms": 0.734, "formation_energy_eV_per_atom": -0.339, "structure_is_from": "the Materials Project"}, {"formula": "Fe4Se5", "space_group": "P4/n", "share_of_atoms": 0.145, "formation_energy_eV_per_atom": -0.429, "structure_is_from": "our own calculations"}, {"formula": "FeCo", "space_group": "Pm-3m", "share_of_atoms": 0.121, "formation_energy_eV_per_atom": -0.219, "structure_is_from": "the Materials Project"}], "energy_above_that_mixture_meV_per_atom": 39}, "notes_on_the_results": {"notes": ["The states at the Fermi level are averaged over about 0.1 eV. Its bands overlap so little that this average may be what gives it most of them, so they and the Sommerfeld coefficient are only rough.", "The crystal's relaxation began in space group P-43m with 8 atoms in the primitive cell, and didn't keep that symmetry.", "Through its 4 Se, each Co shares edges with 2 Fe, and corners with 8 Co (Co–Se–Co 104 to 112°). Through its 4 Se, Fe shares edges with 6 Co.", "The formation energy is relative to ferromagnetic fcc Co (lower in r²SCAN than its usual form), ferromagnetic bcc Fe and trigonal Se.", "The magnetic order is undecided, since the lowest states are too close to rank with confidence.", "The starting structure's symmetry leaves electrons in a partly filled degenerate level, so strains that split it were tried too, and led to this state.", "Any gap is under 0.05 eV, as the valence and conduction bands touch or nearly do.", "Its bands, in r²SCAN, touch or overlap only slightly, and that functional can close a real gap."]}, "run_times": {"relaxation_and_ground_state": ["The learned potential PET-OMat, first guess at the structure, which DFT may not use (8 atoms): 9 s on 4 vCPUs (AMD EPYC).", "r²SCAN single point, 23 runs (8 atoms): from 13 s (54 k-points, spin-polarised) to 55 s (128 k-points, spin-polarised, light settings) on 4 vCPUs (AMD EPYC), summing to 11 min.", "r²SCAN single point, 18 runs (spin-polarised): from 9 s (8 atoms, 250 k-points, light settings) to 85 s (16 atoms, 432 k-points) on 16 vCPUs (AMD EPYC), summing to 9.6 min.", "r²SCAN relaxation, 2 runs (8 atoms, 256 k-points, 6 steps): 17 s and 43 s (spin-polarised) on 4 vCPUs (AMD EPYC).", "r²SCAN relaxation, 15 runs (spin-polarised): from 15 s (8 atoms, 256 k-points, 5 steps) to 2.7 min (16 atoms, 175 k-points, 10 steps) on 16 vCPUs (AMD EPYC), summing to 15 min.", "r²SCAN single point with band energies, 2 runs (8 atoms, 540 k-points, spin-polarised): 41 s (bands at 42 k-points) and 84 s (bands at 339 k-points) on 16 vCPUs (AMD EPYC).", "Together these used 7.8 vCPU-hours."]}}